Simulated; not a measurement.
{"material": "amorphous Hf₀.₈Al₀.₂O₁.₉ on Si", "family": "amorphous insulators on silicon, germanium and other cubic channels", "design": {"channel": "Si", "host": "Hf", "guest": "Al", "share": 0.2, "nitrogen": 0}, "what": "one periodic stack of amorphous Hf₀.₈Al₀.₂O₁.₉ and Si(001), with two interfaces", "formula": "Al8Hf32O92Si88", "method": "A stack is periodic, with two abrupt interfaces on Si(001), and has no native oxide, interlayer, hydrogen or fixed charge. The insulator has just enough extra anions to take the electrons of the faces' cut bonds. The insulator was melted and quenched between the faces by the learned potential PET-MAD, with every mass set to 25 u, under restraints that keep the channel whole, its back bonds free of anions, the anions apart and the film unpolarised. Then r²SCAN relaxed it for up to about eight steps at one k-point, with the channel's inner planes held, and lined up the two sides by the potentials at their atoms. The insulator's edges are medians over 6 cells of the glass alone, which PET-MAD quenched and r²SCAN relaxed. They are from PBE0 with 1/ε∞ of exact exchange, in one snapshot of PET-MAD's zero-point and 300 K vibrations. The channel's edges are HSE06's at r²SCAN's lattice, with the valence edge raised as spin–orbit coupling raises r²SCAN's. The code is our DFT code, but for the channel's lattice and spin–orbit shift and the glass's ε∞, which are VASP's.", "check_against_measurements": {"summary": "This method failed its check, against internal photoemission from one group on 12 channels and photoemission from seven groups on silicon. Between channels, a change in the insulator's conduction edge over the channel's valence edge was 0.68 eV off (root mean square), where 0.5 was allowed and predicting no change gives 0.70. A change of insulator was 0.69 eV off for electrons, against 0.64, and 0.87 for holes, against 0.92. Without silica, both were about twice as far off as predicting no change. Against internal photoemission, the conduction edges of insulators other than silica lay 0.5 eV too low on silicon, on average, and 0.5 eV too high on germanium. Barriers for holes were 0.7 eV too high on average, and Al₂O₃'s and HfO₂'s on silicon 0.9 to 2.3 eV too high. Nine of the alloy channels weren't compared, SiGe among them. The channel's gap, which the barrier for electrons subtracts, is unchecked, as are the density, the permittivity and the bonds.", "properties": {}}, "caveats": ["The potential feels no long-range field, and it sets where the ions near the interface end up, and so the interface's dipole. Melting eight pairs again in r²SCAN moved their mean barriers by up to 0.7 eV, and the standard errors leave that out.", "A stack has a gap if r²SCAN gives it over 0.3 eV at its one k-point. The others are averaged in, and the mean is unsound if they are the majority.", "By our own rule, a cell is partly crystallised if its cations' strongest Bragg peak is over half a perfect crystal's. Glassy ones have 0.15 to 0.4 of it, and some lie between.", "The hybrid's gaps of these glasses can miss those of real films by about 2 eV either way. Silica's is 9.9 eV against a measured 8.9 (Afanas'ev and Stesmans, 2000)."], "against_photoemission": "This very pair wasn't compared. In the check's HfO₂ on Si, the insulator's conduction edge over the channel's valence edge is 0.65 eV below the median of 3 series of measurements (whose values span 0.1 eV), and the barrier for holes is 1.12 eV above the median of 6 series of measurements (whose values span 0.6 eV). In the check's Hf₀.₉Si₀.₁O₂ on Si, the insulator's conduction edge over the channel's valence edge is 0.25 eV below one group's measured value, and the barrier for holes is 0.63 eV above one group's measured value. This design may miss by another amount.", "this_stack": {"electron_barrier_ev": 1.49, "hole_barrier_ev": 3.782, "r2scan_gap_at_one_k_point_ev": 1.211}, "mean_of_all_stacks": {"electron_barrier_ev": 1.448, "hole_barrier_ev": 3.825, "percent_with_a_gap": 100.0}, "partly_crystallised": false, "strongest_bragg_peak_of_the_cations": 0.371, "mean_atom_of_the_channel_faces": {"bonds_to_insulator_anions": 2.0, "bonds_to_insulator_cations": 0.0, "bonds_along_the_face": 0.0, "share_with_under_four_bonds": 0.0}, "largest_force_left_ev_angstrom": 0.13, "quench_ps": 13.8, "structure_from_learned_potential": {"lattice_angstrom": [[10.88, 0.0, 0.0], [0.0, 10.88, 0.0], [0.0, 0.0, 30.955]], "sites_fractional": [["Si", 0.9771, 0.9866, 0.4439], ["Si", 0.2933, 0.2735, 0.4412], ["Si", 0.0175, 0.5317, 0.438], ["Si", 0.2254, 0.7368, 0.4365], ["Si", 0.5118, 0.0195, 0.4445], ["Si", 0.7146, 0.2303, 0.4386], ["Si", 0.5009, 0.4804, 0.4383], ["Si", 0.7825, 0.7675, 0.438], ["Si", 0.1298, 0.375, 0.4013], ["Si", 0.3808, 0.1255, 0.395], ["Si", 0.1207, 0.8846, 0.3963], ["Si", 0.3808, 0.6276, 0.3985], ["Si", 0.6238, 0.3706, 0.3902], ["Si", 0.8712, 0.1274, 0.3989], ["Si", 0.6236, 0.8738, 0.4008], ["Si", 0.8833, 0.6323, 0.3907], ["Si", 0.0013, 0.2523, 0.355], ["Si", 0.2512, 0.0028, 0.3523], ["Si", 0.006, 0.7581, 0.3493], ["Si", 0.2515, 0.5004, 0.3539], ["Si", 0.4987, 0.2475, 0.3487], ["Si", 0.7485, 0.9994, 0.3538], ["Si", 0.5016, 0.753, 0.3536], ["Si", 0.753, 0.5017, 0.3508], ["Si", 0.125, 0.125, 0.3075], ["Si", 0.375, 0.375, 0.3075], ["Si", 0.125, 0.625, 0.3075], ["Si", 0.375, 0.875, 0.3075], ["Si", 0.625, 0.125, 0.3075], ["Si", 0.875, 0.375, 0.3075], ["Si", 0.625, 0.625, 0.3075], ["Si", 0.875, 0.875, 0.3075], ["Si", 0.0, 0.0, 0.2636], ["Si", 0.25, 0.25, 0.2636], ["Si", 0.0, 0.5, 0.2636], ["Si", 0.25, 0.75, 0.2636], ["Si", 0.5, 0.0, 0.2636], ["Si", 0.75, 0.25, 0.2636], ["Si", 0.5, 0.5, 0.2636], ["Si", 0.75, 0.75, 0.2636], ["Si", 0.125, 0.375, 0.2197], ["Si", 0.375, 0.125, 0.2197], ["Si", 0.125, 0.875, 0.2197], ["Si", 0.375, 0.625, 0.2197], ["Si", 0.625, 0.375, 0.2197], ["Si", 0.875, 0.125, 0.2197], ["Si", 0.625, 0.875, 0.2197], ["Si", 0.875, 0.625, 0.2197], ["Si", 0.0, 0.25, 0.1757], ["Si", 0.25, 0.0, 0.1757], ["Si", 0.0, 0.75, 0.1757], ["Si", 0.25, 0.5, 0.1757], ["Si", 0.5, 0.25, 0.1757], ["Si", 0.75, 0.0, 0.1757], ["Si", 0.5, 0.75, 0.1757], ["Si", 0.75, 0.5, 0.1757], ["Si", 0.125, 0.125, 0.1318], ["Si", 0.375, 0.375, 0.1318], ["Si", 0.125, 0.625, 0.1318], ["Si", 0.375, 0.875, 0.1318], ["Si", 0.625, 0.125, 0.1318], ["Si", 0.875, 0.375, 0.1318], ["Si", 0.625, 0.625, 0.1318], ["Si", 0.875, 0.875, 0.1318], ["Si", 0.0023, 0.9941, 0.0866], ["Si", 0.249, 0.2525, 0.086], ["Si", 0.9983, 0.4977, 0.0855], ["Si", 0.2471, 0.7537, 0.0862], ["Si", 0.4939, 0.0019, 0.0905], ["Si", 0.747, 0.255, 0.0862], ["Si", 0.4978, 0.4964, 0.0843], ["Si", 0.7603, 0.7416, 0.0897], ["Si", 0.1214, 0.3734, 0.0396], ["Si", 0.3718, 0.1195, 0.0434], ["Si", 0.1207, 0.868, 0.0373], ["Si", 0.3699, 0.6294, 0.0421], ["Si", 0.6212, 0.3692, 0.0358], ["Si", 0.876, 0.1251, 0.0463], ["Si", 0.6231, 0.8673, 0.0554], ["Si", 0.8748, 0.6216, 0.0393], ["Si", 0.015, 0.219, 0.9981], ["Si", 0.2317, 0.0166, 0.9962], ["Si", 0.016, 0.7199, 0.9899], ["Si", 0.2308, 0.5203, 0.9973], ["Si", 0.5187, 0.2035, 0.9955], ["Si", 0.7297, 0.0019, 0.0129], ["Si", 0.5242, 0.7433, 0.0052], ["Si", 0.7217, 0.5272, 0.9947], ["O", 0.8267, 0.3945, 0.5551], ["O", 0.0486, 0.514, 0.6967], ["O", 0.5942, 0.469, 0.6292], ["O", 0.09, 0.0225, 0.9008], ["Hf", 0.3241, 0.9039, 0.7734], ["O", 0.1579, 0.2596, 0.6888], ["O", 0.5307, 0.1519, 0.5607], ["O", 0.2764, 0.0023, 0.652], ["O", 0.136, 0.6524, 0.5975], ["O", 0.4666, 0.1871, 0.9458], ["O", 0.9246, 0.0981, 0.8284], ["Hf", 0.7085, 0.0824, 0.5841], ["Hf", 0.8089, 0.073, 0.7086], ["O", 0.6691, 0.6469, 0.7505], ["Hf", 0.2098, 0.8484, 0.6249], ["O", 0.0558, 0.4322, 0.6148], ["Al", 0.3354, 0.6739, 0.7204], ["Hf", 0.9153, 0.3113, 0.5992], ["O", 0.8636, 0.8453, 0.8526], ["Hf", 0.9817, 0.4185, 0.8311], ["O", 0.0772, 0.9369, 0.5915], ["Hf", 0.97, 0.1511, 0.8958], ["O", 0.088, 0.7624, 0.6655], ["O", 0.4036, 0.2453, 0.7354], ["Hf", 0.8077, 0.8528, 0.9175], ["O", 0.7822, 0.9136, 0.976], ["O", 0.7423, 0.0071, 0.6421], ["O", 0.8817, 0.1354, 0.5728], ["O", 0.2632, 0.0365, 0.5441], ["O", 0.0247, 0.3399, 0.7767], ["O", 0.3406, 0.7371, 0.661], ["O", 0.4117, 0.9275, 0.8813], ["O", 0.0289, 0.0333, 0.4903], ["O", 0.4501, 0.7809, 0.7395], ["O", 0.2594, 0.7947, 0.4853], ["O", 0.7333, 0.058, 0.7691], ["O", 0.6005, 0.5951, 0.8345], ["Hf", 0.7309, 0.5359, 0.8848], ["Hf", 0.0059, 0.3402, 0.7134], ["O", 0.3142, 0.4464, 0.856], ["O", 0.8304, 0.4794, 0.6369], ["Hf", 0.0177, 0.7848, 0.7244], ["O", 0.1052, 0.5638, 0.8207], ["O", 0.9297, 0.5001, 0.4781], ["Al", 0.3283, 0.903, 0.521], ["O", 0.1256, 0.6178, 0.9793], ["O", 0.3726, 0.7813, 0.8208], ["O", 0.9555, 0.7633, 0.9442], ["O", 0.3878, 0.3877, 0.4499], ["Hf", 0.0559, 0.0602, 0.7853], ["Hf", 0.7621, 0.4818, 0.5034], ["O", 0.7527, 0.309, 0.4798], ["O", 0.2999, 0.7995, 0.565], ["O", 0.2097, 0.7606, 0.7438], ["O", 0.1516, 0.7615, 0.8608], ["O", 0.6278, 0.1488, 0.8361], ["Hf", 0.5383, 0.7802, 0.8613], ["Hf", 0.2798, 0.6155, 0.8321], ["Al", 0.4283, 0.3739, 0.7015], ["Hf", 0.1551, 0.6837, 0.5346], ["Al", 0.6059, 0.8058, 0.7538], ["Hf", 0.7519, 0.0044, 0.8349], ["O", 0.6876, 0.7109, 0.9012], ["O", 0.6199, 0.0854, 0.9881], ["O", 0.3416, 0.2788, 0.5655], ["Al", 0.8191, 0.5947, 0.7354], ["O", 0.0877, 0.251, 0.5692], ["O", 0.8206, 0.0421, 0.8985], ["O", 0.5714, 0.3447, 0.7981], ["O", 0.8732, 0.8804, 0.4542], ["O", 0.6776, 0.2533, 0.6176], ["Al", 0.6457, 0.3054, 0.8476], ["O", 0.0489, 0.2999, 0.8691], ["O", 0.9294, 0.6668, 0.7691], ["O", 0.4441, 0.9855, 0.4918], ["O", 0.9496, 0.2411, 0.9522], ["O", 0.2076, 0.0334, 0.741], ["Al", 0.3772, 0.1512, 0.5313], ["Hf", 0.001, 0.5987, 0.6417], ["Hf", 0.4502, 0.609, 0.637], ["O", 0.5745, 0.4284, 0.717], ["O", 0.6621, 0.1998, 0.7093], ["O", 0.1212, 0.6365, 0.455], ["Hf", 0.2838, 0.1378, 0.6949], ["O", 0.3755, 0.5283, 0.6907], ["Hf", 0.5501, 0.5198, 0.7778], ["O", 0.5859, 0.5064, 0.4796], ["O", 0.9108, 0.9159, 0.6959], ["O", 0.2949, 0.978, 0.9493], ["O", 0.6163, 0.1243, 0.4558], ["Hf", 0.4896, 0.9965, 0.9341], ["O", 0.6312, 0.9293, 0.8914], ["O", 0.7677, 0.4942, 0.9462], ["O", 0.893, 0.5856, 0.8574], ["O", 0.867, 0.6843, 0.6907], ["O", 0.4158, 0.2772, 0.6548], ["O", 0.7126, 0.6042, 0.5551], ["O", 0.461, 0.0213, 0.7647], ["O", 0.3734, 0.4887, 0.5974], ["Hf", 0.2067, 0.4057, 0.5763], ["O", 0.3108, 0.4614, 0.9578], ["Hf", 0.7645, 0.825, 0.6591], ["O", 0.6232, 0.7, 0.6372], ["Hf", 0.9875, 0.7258, 0.8292], ["O", 0.8513, 0.7116, 0.6089], ["O", 0.5818, 0.3987, 0.8897], ["Hf", 0.4983, 0.3143, 0.6005], ["O", 0.2163, 0.9965, 0.8221], ["O", 0.7315, 0.9175, 0.5562], ["O", 0.372, 0.5676, 0.774], ["O", 0.6117, 0.6304, 0.9872], ["O", 0.8794, 0.2546, 0.6681], ["Al", 0.7221, 0.5812, 0.6112], ["Hf", 0.8156, 0.7614, 0.5431], ["O", 0.4068, 0.6462, 0.8884], ["Hf", 0.0699, 0.0736, 0.5514], ["O", 0.0159, 0.8842, 0.7818], ["Hf", 0.4135, 0.4712, 0.9053], ["O", 0.499, 0.8403, 0.9661], ["O", 0.7573, 0.695, 0.4833], ["O", 0.9629, 0.136, 0.7359], ["O", 0.7935, 0.3735, 0.8488], ["O", 0.2903, 0.2032, 0.4864], ["O", 0.6304, 0.8535, 0.8089], ["O", 0.1279, 0.1224, 0.9879], ["Hf", 0.5678, 0.1672, 0.7664], ["O", 0.678, 0.8796, 0.7113], ["Hf", 0.225, 0.9207, 0.8811], ["O", 0.8213, 0.4359, 0.7258], ["Hf", 0.7138, 0.3604, 0.6764], ["O", 0.1833, 0.506, 0.5264], ["O", 0.9899, 0.7473, 0.5283]]}, "structure_after_r2scan": {"lattice_angstrom": [[10.88, 0.0, 0.0], [0.0, 10.88, 0.0], [0.0, 0.0, 30.955]], "sites_fractional": [["Si", 0.9755, 0.984, 0.4437], ["Si", 0.292, 0.2737, 0.4412], ["Si", 0.0163, 0.5313, 0.4382], ["Si", 0.2242, 0.7361, 0.4362], ["Si", 0.5112, 0.0217, 0.4443], ["Si", 0.714, 0.2306, 0.4384], ["Si", 0.4984, 0.4795, 0.4383], ["Si", 0.781, 0.767, 0.4378], ["Si", 0.1285, 0.3741, 0.4022], ["Si", 0.3791, 0.1261, 0.3952], ["Si", 0.1195, 0.8837, 0.3964], ["Si", 0.3801, 0.6272, 0.399], ["Si", 0.6224, 0.3708, 0.3907], ["Si", 0.8709, 0.127, 0.3996], ["Si", 0.6217, 0.8734, 0.4013], ["Si", 0.882, 0.631, 0.391], ["Si", 0.0008, 0.2515, 0.3549], ["Si", 0.2508, 0.0022, 0.3521], ["Si", 0.0045, 0.7567, 0.3492], ["Si", 0.2507, 0.4996, 0.3542], ["Si", 0.4984, 0.2471, 0.3487], ["Si", 0.7482, 0.9991, 0.354], ["Si", 0.5006, 0.7522, 0.3533], ["Si", 0.7519, 0.5005, 0.3507], ["Si", 0.125, 0.125, 0.3075], ["Si", 0.375, 0.375, 0.3075], ["Si", 0.125, 0.625, 0.3075], ["Si", 0.375, 0.875, 0.3075], ["Si", 0.625, 0.125, 0.3075], ["Si", 0.875, 0.375, 0.3075], ["Si", 0.625, 0.625, 0.3075], ["Si", 0.875, 0.875, 0.3075], ["Si", 0.0, 0.0, 0.2636], ["Si", 0.25, 0.25, 0.2636], ["Si", 0.0, 0.5, 0.2636], ["Si", 0.25, 0.75, 0.2636], ["Si", 0.5, 0.0, 0.2636], ["Si", 0.75, 0.25, 0.2636], ["Si", 0.5, 0.5, 0.2636], ["Si", 0.75, 0.75, 0.2636], ["Si", 0.125, 0.375, 0.2197], ["Si", 0.375, 0.125, 0.2197], ["Si", 0.125, 0.875, 0.2197], ["Si", 0.375, 0.625, 0.2197], ["Si", 0.625, 0.375, 0.2197], ["Si", 0.875, 0.125, 0.2197], ["Si", 0.625, 0.875, 0.2197], ["Si", 0.875, 0.625, 0.2197], ["Si", 0.0, 0.25, 0.1757], ["Si", 0.25, 0.0, 0.1757], ["Si", 0.0, 0.75, 0.1757], ["Si", 0.25, 0.5, 0.1757], ["Si", 0.5, 0.25, 0.1757], ["Si", 0.75, 0.0, 0.1757], ["Si", 0.5, 0.75, 0.1757], ["Si", 0.75, 0.5, 0.1757], ["Si", 0.125, 0.125, 0.1318], ["Si", 0.375, 0.375, 0.1318], ["Si", 0.125, 0.625, 0.1318], ["Si", 0.375, 0.875, 0.1318], ["Si", 0.625, 0.125, 0.1318], ["Si", 0.875, 0.375, 0.1318], ["Si", 0.625, 0.625, 0.1318], ["Si", 0.875, 0.875, 0.1318], ["Si", 0.0026, 0.9943, 0.0867], ["Si", 0.2491, 0.2522, 0.0861], ["Si", 0.999, 0.4977, 0.0855], ["Si", 0.2474, 0.7534, 0.0864], ["Si", 0.4945, 0.0015, 0.0908], ["Si", 0.748, 0.2543, 0.0863], ["Si", 0.4987, 0.4969, 0.0845], ["Si", 0.7604, 0.7416, 0.0899], ["Si", 0.123, 0.3741, 0.0394], ["Si", 0.3732, 0.1191, 0.0436], ["Si", 0.1212, 0.8684, 0.0376], ["Si", 0.3716, 0.6303, 0.0423], ["Si", 0.6225, 0.3698, 0.0358], ["Si", 0.8769, 0.1252, 0.0461], ["Si", 0.6234, 0.8676, 0.0557], ["Si", 0.8758, 0.6228, 0.0392], ["Si", 0.0177, 0.2189, 0.9986], ["Si", 0.2329, 0.0164, 0.997], ["Si", 0.0177, 0.7209, 0.9909], ["Si", 0.2323, 0.5223, 0.9979], ["Si", 0.5192, 0.2039, 0.9962], ["Si", 0.7303, 0.0014, 0.0133], ["Si", 0.5257, 0.7439, 0.0055], ["Si", 0.7235, 0.5278, 0.9952], ["O", 0.8254, 0.3945, 0.5556], ["O", 0.049, 0.5151, 0.6961], ["O", 0.5934, 0.4681, 0.6292], ["O", 0.0929, 0.025, 0.9006], ["Hf", 0.3263, 0.9056, 0.7733], ["O", 0.1586, 0.2603, 0.6889], ["O", 0.5306, 0.1504, 0.5612], ["O", 0.2761, 0.0008, 0.6523], ["O", 0.1352, 0.6555, 0.597], ["O", 0.4672, 0.1882, 0.9463], ["O", 0.9269, 0.0988, 0.8285], ["Hf", 0.7088, 0.0822, 0.5844], ["Hf", 0.8092, 0.0711, 0.7092], ["O", 0.6712, 0.6474, 0.7509], ["Hf", 0.2089, 0.848, 0.624], ["O", 0.0553, 0.4342, 0.6141], ["Al", 0.3376, 0.6759, 0.7197], ["Hf", 0.9153, 0.3119, 0.5989], ["O", 0.8657, 0.8466, 0.8526], ["Hf", 0.9825, 0.4205, 0.8309], ["O", 0.075, 0.9386, 0.5921], ["Hf", 0.9727, 0.1529, 0.8959], ["O", 0.0891, 0.7627, 0.6654], ["O", 0.4046, 0.2446, 0.7357], ["Hf", 0.8102, 0.8541, 0.9181], ["O", 0.7805, 0.9115, 0.9763], ["O", 0.742, 0.0078, 0.6425], ["O", 0.8816, 0.1347, 0.5735], ["O", 0.262, 0.035, 0.5444], ["O", 0.0258, 0.3422, 0.7763], ["O", 0.3414, 0.7367, 0.6608], ["O", 0.4133, 0.9306, 0.8814], ["O", 0.0274, 0.0309, 0.4905], ["O", 0.4524, 0.7817, 0.7394], ["O", 0.2587, 0.7944, 0.4852], ["O", 0.735, 0.0579, 0.7698], ["O", 0.599, 0.5957, 0.8345], ["Hf", 0.7326, 0.5382, 0.8851], ["Hf", 0.0059, 0.3417, 0.7132], ["O", 0.3161, 0.4493, 0.8562], ["O", 0.8296, 0.4807, 0.6374], ["Hf", 0.0189, 0.7846, 0.7243], ["O", 0.107, 0.5647, 0.8211], ["O", 0.9286, 0.5001, 0.4787], ["Al", 0.3275, 0.9024, 0.5207], ["O", 0.1275, 0.6197, 0.9796], ["O", 0.3743, 0.7838, 0.821], ["O", 0.9579, 0.7654, 0.9449], ["O", 0.3862, 0.3873, 0.451], ["Hf", 0.0588, 0.0618, 0.7856], ["Hf", 0.7598, 0.4819, 0.5029], ["O", 0.7528, 0.3095, 0.4799], ["O", 0.3, 0.799, 0.5648], ["O", 0.2119, 0.7609, 0.7438], ["O", 0.1528, 0.7637, 0.8608], ["O", 0.6304, 0.151, 0.8365], ["Hf", 0.5391, 0.7832, 0.862], ["Hf", 0.2811, 0.6174, 0.8322], ["Al", 0.4285, 0.3735, 0.7018], ["Hf", 0.1549, 0.6825, 0.5334], ["Al", 0.608, 0.8062, 0.7541], ["Hf", 0.7537, 0.005, 0.8355], ["O", 0.6895, 0.7127, 0.9007], ["O", 0.6203, 0.0846, 0.9883], ["O", 0.3424, 0.2759, 0.5654], ["Al", 0.8208, 0.5953, 0.7355], ["O", 0.0875, 0.2496, 0.5701], ["O", 0.8243, 0.0424, 0.8989], ["O", 0.5734, 0.3463, 0.7982], ["O", 0.8712, 0.8789, 0.4552], ["O", 0.6775, 0.2521, 0.6182], ["Al", 0.6466, 0.3079, 0.8478], ["O", 0.0498, 0.3022, 0.8685], ["O", 0.9312, 0.6664, 0.7694], ["O", 0.4425, 0.9888, 0.4923], ["O", 0.9526, 0.2408, 0.9523], ["O", 0.2104, 0.0359, 0.7411], ["Al", 0.3771, 0.1481, 0.5305], ["Hf", 0.001, 0.6, 0.6412], ["Hf", 0.4502, 0.6087, 0.6366], ["O", 0.5748, 0.4285, 0.7169], ["O", 0.6635, 0.1995, 0.71], ["O", 0.1204, 0.6362, 0.4558], ["Hf", 0.285, 0.139, 0.6942], ["O", 0.3767, 0.5287, 0.6909], ["Hf", 0.5511, 0.5211, 0.7778], ["O", 0.5835, 0.5067, 0.4799], ["O", 0.9129, 0.9159, 0.6957], ["O", 0.2958, 0.9768, 0.9499], ["O", 0.6152, 0.1257, 0.4564], ["Hf", 0.4901, 0.9975, 0.9353], ["O", 0.6328, 0.9317, 0.8918], ["O", 0.7697, 0.497, 0.9462], ["O", 0.8952, 0.5872, 0.8578], ["O", 0.8681, 0.6853, 0.6909], ["O", 0.417, 0.2763, 0.655], ["O", 0.7113, 0.604, 0.5556], ["O", 0.4641, 0.0217, 0.7654], ["O", 0.3723, 0.486, 0.5981], ["Hf", 0.2069, 0.4032, 0.576], ["O", 0.3121, 0.4647, 0.9577], ["Hf", 0.7656, 0.826, 0.6588], ["O", 0.6239, 0.6986, 0.6384], ["Hf", 0.9887, 0.7267, 0.8294], ["O", 0.851, 0.7117, 0.6091], ["O", 0.5832, 0.4014, 0.8898], ["Hf", 0.4978, 0.3134, 0.6001], ["O", 0.2185, 0.9968, 0.8222], ["O", 0.7309, 0.9161, 0.5574], ["O", 0.374, 0.5692, 0.7746], ["O", 0.6131, 0.631, 0.9875], ["O", 0.8804, 0.2569, 0.6681], ["Al", 0.7217, 0.5813, 0.6115], ["Hf", 0.8139, 0.7605, 0.5426], ["O", 0.4083, 0.6491, 0.8888], ["Hf", 0.0691, 0.073, 0.551], ["O", 0.0175, 0.8862, 0.7813], ["Hf", 0.415, 0.4744, 0.9056], ["O", 0.5002, 0.8386, 0.9655], ["O", 0.755, 0.6938, 0.4834], ["O", 0.963, 0.1353, 0.7363], ["O", 0.7944, 0.3763, 0.848], ["O", 0.2875, 0.2031, 0.4867], ["O", 0.6318, 0.8535, 0.8093], ["O", 0.1304, 0.1227, 0.9879], ["Hf", 0.57, 0.1683, 0.767], ["O", 0.6814, 0.8805, 0.7118], ["Hf", 0.2274, 0.9218, 0.8813], ["O", 0.8216, 0.4367, 0.7259], ["Hf", 0.7134, 0.3598, 0.6765], ["O", 0.1849, 0.5043, 0.5268], ["O", 0.9886, 0.7452, 0.5291]]}, "definitions": "The barrier for holes is the channel's valence edge less the insulator's, and that for electrons is the insulator's conduction edge less the channel's. By our own rule, the glass's valence edge passes over one filled level for every 20 anions, which in oxides usually puts it 0.2 to 0.7 eV under the highest, and with nitrogen can put it further. Its conduction edge passes over up to as many empty levels that are spread over fewer than ten atoms.", "run_times": ["r²SCAN and HSE06 on the channel's crystal in our DFT code (8 atoms): 26 s on 16 vCPUs (Intel Xeon).", "melt, quench and vibrations of the glass with PET-MAD, 6 runs (116 atoms): 1,861 to 2,797 s each on 4 vCPUs (AMD EPYC).", "r²SCAN relaxation of the glass in our DFT code, 6 runs (116 atoms): 190 to 754 s each on 16 vCPUs (AMD EPYC, Intel Xeon).", "levels of the glass in our DFT code, once with HSE06 and twice with dielectric-dependent PBE0, 6 runs (116 atoms): 586 to 992 s each on 16 vCPUs (AMD EPYC, Intel Xeon).", "melt and quench of the insulator on the channel with PET-MAD, 10 runs (220 atoms): 647 to 1,498 s each on 16 vCPUs (AMD EPYC, Intel Xeon).", "r²SCAN relaxation of the stack in our DFT code, 10 runs (220 atoms): 122 to 274 s each on 16 vCPUs (AMD EPYC, Intel Xeon)."]}